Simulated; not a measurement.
{"formula": "Y3Co4Si4", "space_group": "I-43m", "property": "magnetocrystalline anisotropy and orbital moments", "method": {"name": "r²SCAN with spin–orbit coupling, by second variation with a local stand-in for r²SCAN's exchange–correlation kernel in the spins' response", "program": "dft", "known_error": "We haven't tested its orbital moments against measurements."}, "notes": ["Orbital moments are means over a site's atoms, within atomic spheres, in second variation, and positive where parallel to the atom's spin.", "The finest k-mesh has 108 points, with 194 empty bands and a smearing of 0.1 eV.", "The remaining notes are on the crystal's structure and ground state.", "r²SCAN puts the magnetic metals Cr, Fe and Co too low in energy beside many of their compounds, so one that has been made can seem unstable, most of all where that element is among its competing phases.", "r²SCAN can give a metal moments that are too large, or that the real one lacks, and can choose the wrong order."], "values": {"anisotropy_constant_MJ_per_m3": null, "orbital_moments_μB": {"spins along a": {"Co": 0.024}}}, "structure": {"cell": {"a": 7.085}, "sites": [["Y", "6b", 0, 0.5, 0.5], ["Co", "8c", 0.1319, 0.1319, 0.1319], ["Si", "8c", 0.3124, 0.3124, 0.3124]], "relaxed_in": "r²SCAN", "starting_structure": "a calculated one from the Alexandria database"}, "ground_state": {"method": "r²SCAN", "program": "dft", "energy_above_hull_meV_per_atom": 51, "magnetic_order": "antiferromagnetic"}, "notes_on_the_results": {"notes": ["In the calculated order, spins are parallel out to 2.64 Å, and opposed in all of the Co–Co pairs at 4.26 Å and in none at 5.54 Å. The real crystal's pattern can be another.", "Spin–orbit coupling is added to the collinear state by second variation. In r²SCAN the spin moments within atomic spheres are Co ±0.88 μB.", "The crystal and its order are cubic, so to second order in the coupling no direction is favoured. The fourth-order constant that is left isn't calculated. In a metal it is usually some hundredths of a MJ/m³, but can be much more where an atom has a large orbital moment."]}, "run_times": {"this_property": ["r²SCAN single point with force-theorem magnetic anisotropy (22 atoms, 108 k-points, spin-polarised): 36 s on 16 vCPUs (AMD EPYC)."]}}